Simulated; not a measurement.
{"formula": "Ag2MoI4O14", "space_group": "C2/c", "property": "orbital make-up of the electronic states", "method": {"name": "r²SCAN, with Löwdin's projections of the states", "program": "our DFT code", "known_error": "In our tests on 61 crystals, our DFT code and VASP agreed within 0.05 eV on a centre and 1 point on a share nine times in ten, but another choice of orbitals often changes a share by 10 to 60% of itself, and typically moves a centre by 0.1 eV, or by 0.3 for an early metal's d and 0.7 for a metal's p."}, "notes": ["Our DFT code projects the states on free atoms' orbitals, made orthogonal by Löwdin's method, and our own script averages over energy, so counts and shares are approximate.", "A shell's centre is the mean energy of the middle 80% of its filled states, over all its element's atoms, and its marks are the means around their 10% and 90% points. Its count includes its share of the bonds, so a formally empty shell has one too.", "What a shell has below the lowest energy that is counted, as in the 2s bands of N, O and F, is left out, so its count can be short.", "Energies are from the valence-band top, and states are counted down to −12 eV. A shell may have gaps between its marks, so its centre is a mean and needn't be a level. Weight in a distant band can pull a mark far out, and the centre too.", "The shares of the highest filled and the lowest empty state are means over any states that are degenerate with them. Those within 0.3 eV can differ, since a flatter band nearby can outweigh that state.", "The rest of the states lies in shells that aren't named, such as most elements' outer s, or in no orbital, as between the atoms. Most metals' empty p shells aren't projected on, so their neighbours' counts and shares take in part of that weight.", "These states are calculated without spin–orbit coupling, which would split I 5p.", "The remaining notes are on the crystal's structure and ground state.", "r²SCAN puts Cu's and Ag's filled d levels too high, so such a compound's gap is typically 0.8 to 1.5 eV too narrow, and can close."], "structure": {"cell": {"a": 12.571, "b": 5.702, "c": 17.516, "beta": 99.07}, "sites": [["Ag", "8f", 0.1747, -0.0014, 0.4615], ["Mo", "4e", 0, 0.9264, 0.25], ["I", "8f", 0.0435, 0.4134, 0.5886], ["I", "8f", 0.2125, 0.5048, 0.8265], ["O", "8f", 0.0128, 0.151, 0.8592], ["O", "8f", 0.0493, 0.3062, 0.9976], ["O", "8f", 0.1093, 0.1107, 0.2552], ["O", "8f", 0.1146, 0.3707, 0.7491], ["O", "8f", 0.1224, 0.3899, 0.3907], ["O", "8f", 0.1619, 0.2553, 0.5681], ["O", "8f", 0.2362, 0.2547, 0.1213]], "relaxed_in": "r²SCAN", "starting_structure": "a measured one from the Crystallography Open Database"}, "values": {"filled_shells": {"Ag 4d": {"electrons_per_atom": 9.9, "centre_eV": -1.21, "lower_mark_eV": -2.9, "upper_mark_eV": -0.4}, "Mo 4d": {"electrons_per_atom": 3.4, "centre_eV": -5.16, "lower_mark_eV": -7.1, "upper_mark_eV": -3.5}, "I 5p": {"electrons_per_atom": 2.2, "centre_eV": -6.09, "lower_mark_eV": -7.8, "upper_mark_eV": -2.8}, "O 2p": {"electrons_per_atom": 4.8, "centre_eV": -3.52, "lower_mark_eV": -6.7, "upper_mark_eV": -1.6}}, "shares_within_0.3_eV_of_the_valence_band_top_percent": {"Ag 4d": 63, "O 2p": 30, "I 5p": 2, "the rest": 4}, "shares_within_0.3_eV_of_the_conduction_band_bottom_percent": {"Mo 4d": 48, "O 2p": 32, "I 5p": 11, "the rest": 8}, "shares_of_the_highest_filled_state_percent": {"Ag 4d": 58, "O 2p": 36, "I 5p": 2, "the rest": 4}, "shares_of_the_lowest_empty_state_percent": {"Mo 4d": 39, "O 2p": 28, "I 5p": 22, "Ag 4d": 1, "the rest": 11}}, "ground_state": {"method": "r²SCAN", "program": "our DFT code", "energy_above_hull_meV_per_atom": 0, "magnetic_order": "none"}, "run_times": {"this_property": ["Our DFT code, r²SCAN single point with density of states (42 atoms, 75 k-points, 484-point k-mesh for the density of states): 3.3 min on 16 vCPUs (AMD EPYC)."]}}